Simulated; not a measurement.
{"formula": "Na4Li2SnO5", "space_group": "I4mm", "property": "spin–orbit splittings at the band edges", "method": {"name": "r²SCAN with spin–orbit coupling", "program": "dft", "known_error": "In our tests on 11 semiconductors with no atom heavier than tellurium, r²SCAN's split-off energies were typically 5% under the measured ones (in Carrier and Wei, arXiv:cond-mat/0403409), while its gaps are usually too narrow, and its spin splittings have had only one test against measurement (Sakano et al., arXiv:1205.3005)."}, "notes": ["The bands, and so the gap, were made self-consistent with spin–orbit coupling, with no atom moved.", "The remaining notes are on the crystal's structure and ground state.", "The gap in r²SCAN is typically 20 to 30% too narrow, by our tests."], "values": {"r²SCAN_gap_without_the_coupling_eV": 2.97, "r²SCAN_gap_with_the_coupling_eV": 2.97, "valence_top_at": "Γ", "conduction_bottom_at": "Γ", "valence_spin_splitting_meV": 0, "valence_spin_splitting_coefficient_α_eV_Å": "under 0.05", "conduction_spin_splitting_meV": 0, "conduction_spin_splitting_coefficient_α_eV_Å": "under 0.05"}, "structure": {"cell": {"a": 7.25, "c": 5.231}, "sites": [["Na", "8c", 0.2007, 0.2007, 0], ["Li", "4b", 0, 0.5, 0.1246], ["Sn", "2a", 0, 0, 0.4401], ["O", "2a", 0, 0, 0.8173], ["O", "8d", 0.2818, 0, 0.3496]], "relaxed_in": "r²SCAN", "starting_structure": "a calculated one, made by putting other elements into a structure from the Materials Project or the Crystallography Open Database and relaxing it with the learned potential PET-OMat"}, "ground_state": {"method": "r²SCAN", "program": "dft", "energy_above_hull_meV_per_atom": 25, "magnetic_order": "none"}, "notes_on_the_results": {"notes": ["Without the coupling, neither edge is a threefold level that lies clear of the other bands, so no split-off energy is given.", "Spins at the valence edge: the band's two branches lie within 1 meV of each other. Near Γ they have no splitting that is linear in k, or one with a coefficient under 0.05 eV Å.", "Spins at the conduction edge: the band's two branches lie within 1 meV of each other. Near Γ they have no splitting that is linear in k, or one with a coefficient under 0.05 eV Å. The fit gives about 0.015, which is too small to be resolved here."]}, "run_times": {"this_property": ["r²SCAN+SOC single point with band energies (12 atoms, 96 k-points, with a search for the band edges over many further k-points): 11 s on 16 vCPUs (AMD EPYC)."]}}